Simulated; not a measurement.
{"material": "amorphous Ba₀.₇Zr₀.₃O₁.₃ on GaN", "family": "amorphous insulators on GaN and silicon carbide", "design": {"channel": "GaN", "host": "Ba", "guest": "Zr", "share": 0.3, "nitrogen": 0}, "what": "band alignment of amorphous Ba₀.₇Zr₀.₃O₁.₃ on GaN(0001)", "method": "The line-up is the mean of 10 stacks in r²SCAN, and the insulator's edges are the median of 6 vibrating cells in dielectric-dependent PBE0. All were quenched with the learned potential PET-MAD. The channel's edges are HSE06's, with spin–orbit coupling. The code is our DFT code, but for the channel's lattice and spin–orbit shift and the permittivity, which are VASP's. The interfaces are abrupt, with no interlayer. A stack has a gap if r²SCAN gives it over 0.3 eV at its one k-point. The others are averaged in, and the barriers are unsound if they are the majority. The optical permittivity is from r²SCAN in VASP.", "check_against_measurements": {"summary": "Barriers for holes were compared with 18 photoemission values from three groups, mostly of simple oxides on GaN. A change of insulator within one group's values was 0.63 eV off, against 1.03 eV for predicting no change, but among the metal oxides alone it was hardly better than predicting no change. Barriers for electrons failed the same check (1.6 eV off, no better than no change), and oxynitrides, the interface's own dipole and the other properties are unchecked.", "properties": {"barrier for holes": {"bar": "missed, with an error in a change of 0.63 eV, where 0.5 was allowed and predicting no change gives 1.03", "least_change_taken_as_resolved": "0.65 eV"}}, "failed": {"barrier for electrons": "an error in a change of 1.63 eV, against a bar of 0.50 and 1.60 for predicting no change"}}, "known_limit": "Against 12 measured cases on GaN and SiC, ten of this method's conduction edges were within about 0.8 eV, as often high as low. MgO's was about 3 eV too low, and that of an oxide of Al and Ti 1.5 eV too high. So a change in the barrier for electrons between insulators was no better than predicting none.", "caveats": ["By our own rule, a cell is partly crystallised if its cations' strongest Bragg peak is over half a perfect crystal's. Glassy ones have 0.15 to 0.4 of it, and some lie between.", "The hybrid's gaps of these glasses can miss those of real films by about 2 eV either way. Silica's is 9.9 eV against a measured 8.9 (Afanas'ev and Stesmans, 2000), and MgO's barriers on GaN are 2.3 eV for holes and 0.1 for electrons, against a measured 1.2 and 2.8 (Supardan and colleagues, 2019)."], "percent_of_stacks_with_a_gap": 100.0, "channel_gap_ev": 3.154, "values": {"electron_barrier_ev": 1.303, "hole_barrier_ev": 0.427, "insulator_gap_ev": 4.883, "density_g_cm3": 5.016, "optical_permittivity": 3.474}, "standard_errors_of_sampling": {"electron_barrier_ev": 0.17, "hole_barrier_ev": 0.128, "insulator_gap_ev": 0.16, "density_g_cm3": 0.048, "optical_permittivity": 0.023}, "partly_crystallised_but_counted_with_the_rest": {"stacks": "1 of 10", "cells_of_the_glass": "0 of 6"}, "definitions": "The barrier for holes is the channel's valence edge less the insulator's, and that for electrons is the insulator's conduction edge less the channel's. By our own rule, the glass's valence edge passes over one filled level for every 20 anions, which in oxides usually puts it 0.2 to 0.7 eV under the highest, and with nitrogen can put it further. Its conduction edge passes over up to as many empty levels that are spread over fewer than ten atoms.", "run_times": ["r²SCAN and HSE06 on the channel's crystal in our DFT code (4 atoms): 11 s on 16 vCPUs (Intel Xeon).", "melt, quench and vibrations of the glass with PET-MAD, 6 runs (92 atoms): 1,248 to 2,220 s each on 4 vCPUs (AMD EPYC, Intel Xeon).", "r²SCAN relaxation of the glass in our DFT code, 6 runs (92 atoms): 288 to 543 s each on 16 vCPUs (AMD EPYC, Intel Xeon).", "levels of the glass in our DFT code, once with HSE06 and twice with dielectric-dependent PBE0, 6 runs (92 atoms): 293 to 688 s each on 16 vCPUs (AMD EPYC, Intel Xeon).", "melt and quench of the insulator on the channel with PET-MAD, 10 runs (276 atoms): 887 to 1,829 s each on 16 vCPUs (AMD EPYC, Intel Xeon).", "r²SCAN relaxation of the stack in our DFT code, 10 runs (366 atoms): 358 to 1,946 s each on 16 vCPUs (AMD EPYC, Intel Xeon)."]}